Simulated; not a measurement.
{"formula": "SrMgNi8Sn4", "space_group": "I422", "property": "relaxed structure and formation energy", "method": {"name": "r²SCAN", "program": "dft", "known_error": "On alloys and other crystals with few anions or none in our tests, it missed measured formation enthalpies by 0.05 eV per atom and volumes by 1.5% on average. Its competing phases and elements may have used any of our builds. Put on one zero, their energies agreed within 0.13 meV per atom in nine of ten, but about one magnetic run in fifty ended in another state."}, "notes": ["A learned potential took the relaxation's first steps, and DFT finished it. No distortion of lower symmetry was looked for, except any that an order of spins or orbitals brings, so the crystal may be unstable against one.", "The values with spin–orbit coupling rest on a further run, with no atom moved. All the others leave it out.", "The hull is built from a list of measured and predicted phases of these elements, in the same method. Most of those were relaxed by a learned potential and then loosely by DFT, which in a few left the potential's cell as it was.", "In our tests the cohesive energies of 22 transition metals missed by 0.4 eV per atom on average, and a compound carries its elements' errors in proportion.", "The states at the Fermi level are averaged over about 0.1 eV.", "Our list of phases has no other structure of this formula, so none was compared.", "r²SCAN puts grey tin, the reference for Sn, about 0.1 eV per atom too far below white tin, the metal (against the real difference in Mehl et al., arXiv:2010.07168). So a metal's formation energy can be about 0.1 eV too high for each Sn atom, as our fit to measured intermetallics also finds, with a wide scatter. That changes its energy above the hull only where elemental Sn is a competing phase."], "structure": {"cell": {"a": 7.609, "c": 7.819}, "sites": [["Sr", "2a", 0, 0, 0], ["Mg", "2b", 0, 0, 0.5], ["Ni", "16k", 0.1357, 0.3503, 0.5841], ["Sn", "8j", 0.3444, 0.8444, 0.25]], "relaxed_in": "r²SCAN", "before_relaxation": {"source": "a calculated one, made by putting other elements into a structure from the Materials Project or the Crystallography Open Database and relaxing it with the learned potential PET-OMat", "space_group": "I422", "cell": {"a": 7.676, "c": 7.876}, "sites": [["Sr", "2a", 0, 0, 0], ["Mg", "2b", 0, 0, 0.5], ["Ni", "16k", 0.1366, 0.3491, 0.5834], ["Sn", "8j", 0.3452, 0.8452, 0.25]]}}, "values": {"formation_energy_eV_per_atom": -0.222, "energy_above_hull_meV_per_atom": 43, "cohesive_energy_eV_per_atom": 4.06, "band_gap_eV": 0.0, "states_at_fermi_level_per_eV_per_atom": 0.52, "unenhanced_sommerfeld_coefficient_mJ_per_K2_per_mol_of_atoms": 1.22, "density_g_per_cm3": 7.75, "volume_Å3_per_atom": 16.17, "magnetic_order": "none", "formation_energy_with_spin_orbit_eV_per_atom": -0.221, "band_gap_with_spin_orbit_eV": 0.0, "states_at_fermi_level_with_spin_orbit_per_eV_per_atom": 0.52, "dimensions_of_bonding": 3, "is_polar": false, "nearest_neighbours_Å": {"Ni–Ni": 2.45, "Ni–Sn": 2.53, "Mg–Ni": 2.93, "Sr–Ni": 3.07}, "neighbours": {"Sr": "8 Ni at 3.07 Å, 8 Sn at 3.48 Å and 2 Mg at 3.91 Å", "Mg": "8 Ni at 2.93 Å, 8 Sn at 3.48 Å and 2 Sr at 3.91 Å", "Ni": "4 Ni at 2.45 to 2.66 Å, 4 Sn at 2.53 to 2.67 Å, 1 Mg at 2.93 Å and 1 Sr at 3.07 Å", "Sn": "8 Ni at 2.53 to 2.67 Å, 1 Sn at 3.35 Å, 2 Sr at 3.48 Å and 2 Mg at 3.48 Å"}, "lowest_mixture_of_other_formulas": [{"formula": "Ni3Sn2", "space_group": "Pnma", "share_of_atoms": 0.536, "formation_energy_eV_per_atom": -0.215, "structure_is_from": "the Materials Project"}, {"formula": "MgNi2", "space_group": "P6_3/mmc", "share_of_atoms": 0.214, "formation_energy_eV_per_atom": -0.167, "structure_is_from": "the Materials Project"}, {"formula": "SrSn", "space_group": "Cmcm", "share_of_atoms": 0.143, "formation_energy_eV_per_atom": -0.795, "structure_is_from": "the Materials Project"}, {"formula": "Ni", "share_of_atoms": 0.107}], "energy_above_that_mixture_meV_per_atom": 43}, "notes_on_the_results": {"notes": ["The formation energy is relative to fcc Sr (ferromagnetic in r²SCAN, unlike the real metal; the moments lower that metal by about 8 meV per Sr atom), hcp Mg, ferromagnetic fcc Ni and grey Sn.", "No lower state came from starting with parallel spins."]}, "run_times": {"relaxation_and_ground_state": ["The learned potential PET-OMat, first guess at the structure, which DFT may not use (14 atoms): 13 s on 4 vCPUs (AMD EPYC).", "r²SCAN single point, 2 runs (14 atoms, spin-polarised): 21 s (45 k-points) and 37 s (192 k-points, light settings) on 4 vCPUs.", "r²SCAN single point (14 atoms, 192 k-points, spin-polarised, light settings): 25 s on 16 vCPUs (AMD EPYC).", "r²SCAN single point, 2 runs (14 atoms): 3 s (8×8×8 k-mesh) and 3 s (192 k-points, light settings) on one H100 GPU.", "r²SCAN relaxation (14 atoms, 192 k-points, 6 steps): 76 s on 4 vCPUs (Intel Xeon).", "r²SCAN single point with band energies (14 atoms, 192 k-points, bands at 94 k-points): 48 s on 4 vCPUs (Intel Xeon 6975P-C).", "r²SCAN single point with density of states (14 atoms, 5×5×5 k-mesh, 10×10×10 k-mesh for the density of states): 41 s on 4 vCPUs (Intel Xeon Platinum 8488C).", "r²SCAN+SOC single point with density of states (14 atoms, 5×5×5 k-mesh, 10×10×10 k-mesh for the density of states): 3.4 min on 4 vCPUs (Intel Xeon 6975P-C).", "Together these used 36 vCPU-minutes and 7 s of an H100."]}}